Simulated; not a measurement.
{"formula": "PdSnS4", "space_group": "P2/m", "property": "Bader charges", "method": {"name": "r²SCAN+rVV10, with Bader's analysis of the density", "program": "our DFT code", "known_error": "In our tests on over 100 crystals, our DFT code's and VASP's mean charges of an element differed by 0.01 e in the median, and by about 0.3 e at most, in perchlorates, where our DFT code's match a calculation with all the electrons."}, "notes": ["Sites are numbered by element in the order of the structure's list, and are given only where an element's atoms differ by 0.05 e or more.", "A Bader charge is not an oxidation state: in a salt it's usually smaller, and in an alloy it also counts how the atoms share the space.", "Our own script averages the atoms' charges, and gives any maximum of the density on a bond between two like atoms of a non-metal or metalloid to those atoms.", "The values leave out spin–orbit coupling."], "caution": "The crystal's structure or ground state is in some doubt; see the notes after the results.", "values": {"mean_charges_e": {"Pd": 0.6, "Sn": 1.67, "S": -0.57}, "charges_of_unlike_sites_e": {"S1": -0.67, "S2": -0.46}, "mean_basin_volumes_Å3": {"Pd": 14.1, "Sn": 14.4, "S": 23.8}}, "structure": {"cell": {"a": 6.196, "b": 3.61, "c": 5.529, "beta": 90.85}, "sites": [["Pd", "1a", 0, 0, 0], ["Sn", "1e", 0.5, 0.5, 0], ["S", "2m", 0.3192, 0, 0.2558], ["S", "2n", 0.1452, 0.5, 0.7654]], "relaxed_in": "r²SCAN+rVV10", "starting_structure": "a calculated one from the Open Quantum Materials Database"}, "ground_state": {"method": "r²SCAN+rVV10", "program": "our DFT code", "energy_above_hull_meV_per_atom": 43, "magnetic_order": "none"}, "notes_on_the_results": {"notes": ["The remaining notes are on the crystal's structure and ground state.", "The crystal's relaxation moved far from the starting structure.", "In r²SCAN+rVV10, a gap as narrow as this crystal's is often half the real one, or less."]}, "run_times": {"this_property": ["Our DFT code, r²SCAN+rVV10 single point with Bader charges (6 atoms, 300 k-points): 14 s on 4 vCPUs (AMD EPYC)."]}}